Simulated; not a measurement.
{"material": "amorphous SiO₂/largely crystalline HfO₂ with an oxide layer of 50% Al and 50% Ga", "family": "dipole layers between amorphous silica and largely crystalline hafnia", "design": {"dopant": "Ga", "codopant": "Al", "share": 50}, "added_cations_1e14_per_cm2": {"Al": 3.63, "Ga": 3.63}, "method": "Learned potentials made this structure. NEP89 quenched the two films, and PET-MAD relaxed them, and then, with every mass set to 25 u, melted the middle of the stack at 5000 K, held it at 3200 K for 4.5 ps, cooled it to 1400 K in 9 ps and then to 100 K, and relaxed it. r²SCAN at 500 eV (PAW, Γ point, dipole correction) then relaxed it for up to 12 steps, towards 0.12 eV/Å. Atoms tagged 0 stayed where the potentials put them, and those tagged 2 moved as one body. The undoped stacks' and crystalline oxides' values were calculated beforehand in the DFT code, with the same PAW files. A threshold shift is the vacuum step of a blank, which is the same stack with a layer of HfO₂, less this stack's.", "check_against_measurements": "This method missed its check: for six elements, differences between mean shifts were 0.32 V off, where 0.25 was allowed and predicting no change gives 0.44. That supports a large change's direction, and not its size. The other quantities are unchecked. Measured with Al alone, in other stacks: +40 mV for each 10¹⁴/cm² (Suarez-Segovia et al., IEEE Electron Device Letters), and +0.12 V for 0.56 nm of its oxide (Zheng et al., IEEE Transactions on Electron Devices, 2022). No measured shift was compared for Ga.", "limits": "There is no silicon channel, gate metal or fixed charge, and the layer was put at the interface by hand. The potentials have no explicit long-range electrostatics. PET-MAD's energies favour large dipoles more than r²SCAN's do, so it probably exaggerates differences between layers. The slab's free faces can set its gap. The melt's height is fixed by an assumed volume for each oxide, which the added thickness mostly repeats.", "note": "This is one small glass. Its step scatters from glass to glass by 0.6 to 1.2 V, depending on the layer, so only the mean of many is a prediction. A state's shares are as the DFT code divides it among the atoms, and another division would give other shares.", "zero_of_the_shifts": "The blank only adds HfO₂ to HfO₂, which should shift nothing, yet its vacuum step lies 0.26 ± 0.05 V from that of the stack with no layer, for an unknown cause. So the zero of these shifts is unsure by about that much, and those from the blank were mostly more negative than the measured ones.", "threshold_shift_of_all_cells_V": {"mean": 0.173, "standard_error": 0.076, "cells": 128, "mean_from_the_stack_with_no_layer": 0.437}, "r2SCAN": {"vacuum_step_hafnia_less_silica_eV": -2.116, "slab_gap_eV": 3.939, "highest_filled_state_shares": {"Si": 0.0, "O": 0.95, "Hf": 0.01, "Ga": 0.02, "Al": 0.02}, "lowest_empty_state_shares": {"Si": 0.0, "O": 0.4, "Hf": 0.6, "Ga": 0.0, "Al": 0.0}, "threshold_shift_V": 0.875, "largest_force_left_eV_per_angstrom": 1.083, "dopants": {"Al": {"effective_coordination_number": 4.09, "oxygen_bond_angstrom": 1.793, "share_of_its_oxygens_on_Si": 0.21, "share_of_its_oxygens_on_Hf": 0.79}, "Ga": {"effective_coordination_number": 4.02, "oxygen_bond_angstrom": 1.888, "share_of_its_oxygens_on_Si": 0.24, "share_of_its_oxygens_on_Hf": 0.88}}, "Si_O_Si_bridges": 41, "oxygens_on_one_Si": 14, "O_O_bonds": 0}, "structure_from_the_learned_potentials": {"cell_angstrom": [10.5, 10.5, 29.0], "elements": "Si Si O O O O Si Si O Si Si Si O O Si O O O O O Si Si Si O Si Si O O Si Si O Si O O O O O Si Si O O O O O O O O O O O Si O Si O O O Si O O O Si O O O O O O O O Si Si O O O O O Hf Hf Hf O O O Hf O O O O O Hf O Hf O Hf O O O O Hf O O Hf O Hf Hf Hf O O Hf Hf O Hf O O O O O Hf O O O O O Hf Hf Hf O Hf O Hf O O O O O O Hf O O O O O Hf O Hf O O Ga O Al O Al Ga O Al O O O O O O Ga Al Ga O", "tags": "11101110100010000010101010011111000100001110011001001010010111100110010111211111121212222121212112221222111211222212111221212112221111222222112111111111111111111111", "positions_angstrom": [[9.252, 0.644, 18.885], [8.166, 0.982, 9.443], [1.891, 5.689, 9.78], [2.651, 1.291, 7.484], [4.653, 0.689, 13.625], [4.744, 4.661, 13.314], [4.462, 9.753, 12.882], [8.625, 1.405, 6.375], [9.221, 3.947, 11.314], [2.862, 2.906, 7.415], [1.826, 6.92, 8.768], [10.411, 3.842, 6.325], [3.882, 8.73, 14.004], [6.499, 3.457, 7.648], [7.624, 4.631, 7.692], [4.256, 3.054, 6.493], [7.015, 5.874, 6.868], [8.949, 10.359, 5.952], [5.764, 6.712, 12.021], [7.37, 8.236, 5.827], [0.012, 0.218, 11.333], [3.783, 0.12, 7.522], [2.875, 4.476, 10.184], [3.461, 9.398, 6.491], [6.754, 7.968, 11.99], [7.291, 8.768, 9.033], [8.755, 1.414, 8.018], [8.274, 2.865, 13.51], [9.582, 2.984, 12.554], [7.798, 3.895, 10.511], [10.307, 1.619, 12.144], [5.335, 5.161, 11.908], [2.096, 7.242, 5.622], [6.136, 8.044, 8.143], [7.091, 1.838, 5.889], [0.195, 3.711, 13.497], [9.135, 4.276, 7.238], [0.604, 6.722, 6.109], [6.324, 7.329, 6.679], [3.176, 3.6, 8.873], [1.353, 2.208, 16.151], [9.43, 2.176, 15.75], [7.591, 2.32, 10.143], [7.843, 4.937, 9.256], [9.776, 2.42, 5.743], [7.453, 8.085, 10.515], [1.804, 8.293, 9.672], [1.421, 3.504, 6.908], [3.222, 7.095, 7.944], [8.072, 0.375, 14.17], [3.409, 7.758, 6.466], [8.639, 8.682, 8.074], [8.117, 1.847, 14.754], [4.869, 7.239, 5.958], [3.498, 9.597, 11.566], [10.0, 7.893, 5.844], [8.78, 8.806, 6.425], [1.435, 0.162, 10.55], [7.026, 10.352, 9.281], [6.641, 4.301, 11.531], [0.114, 1.094, 16.212], [6.817, 2.126, 15.705], [2.167, 3.67, 11.371], [5.224, 0.85, 7.297], [3.758, 9.966, 8.983], [0.06, 10.402, 15.186], [4.293, 5.059, 10.689], [0.204, 5.249, 5.488], [0.657, 6.54, 7.726], [2.647, 9.615, 10.185], [5.748, 2.313, 6.776], [9.344, 0.245, 10.232], [7.78, 7.742, 13.296], [5.135, 1.609, 17.636], [7.933, 2.47, 23.506], [8.405, 4.085, 17.953], [6.956, 2.629, 17.909], [1.99, 5.898, 18.154], [4.701, 7.544, 19.381], [6.109, 6.003, 19.893], [3.764, 2.968, 19.384], [2.683, 5.974, 23.5], [7.362, 5.918, 18.189], [10.375, 2.472, 23.449], [1.085, 3.956, 18.374], [7.935, 5.968, 23.501], [2.676, 9.473, 23.504], [10.329, 7.725, 21.492], [9.08, 7.722, 23.079], [10.207, 9.535, 12.394], [6.493, 9.469, 21.979], [5.851, 4.354, 18.045], [9.08, 0.719, 23.081], [1.471, 6.206, 12.808], [7.606, 4.216, 21.69], [3.625, 5.769, 19.464], [1.114, 9.095, 19.69], [3.827, 0.721, 23.079], [5.079, 0.72, 21.494], [7.608, 0.717, 21.693], [3.101, 2.608, 17.433], [5.08, 7.719, 21.492], [3.827, 7.722, 23.076], [3.829, 4.222, 23.081], [6.911, 9.285, 17.471], [5.521, 9.572, 19.39], [3.097, 7.88, 18.203], [1.243, 5.974, 21.973], [3.892, 8.381, 15.914], [8.133, 7.879, 18.313], [6.493, 5.968, 21.978], [7.607, 7.721, 21.691], [5.079, 4.22, 21.496], [10.33, 0.721, 21.493], [9.32, 2.162, 19.469], [10.376, 5.974, 23.446], [4.095, 4.861, 15.178], [8.1, 6.105, 16.181], [2.354, 4.186, 14.406], [2.357, 7.725, 21.685], [2.358, 0.724, 21.688], [3.207, 4.583, 17.103], [6.492, 2.467, 21.979], [9.285, 9.282, 14.12], [1.24, 9.474, 21.974], [7.846, 0.644, 17.932], [4.641, 1.011, 19.476], [10.371, 9.474, 23.448], [1.244, 2.473, 21.976], [2.682, 2.473, 23.505], [0.916, 6.049, 19.886], [0.366, 5.225, 15.829], [5.749, 7.503, 17.676], [9.105, 9.762, 19.66], [5.118, 9.469, 23.447], [9.08, 4.218, 23.076], [5.124, 2.469, 23.453], [5.126, 5.973, 23.452], [7.928, 9.47, 23.512], [2.358, 4.223, 21.69], [8.874, 5.916, 19.586], [9.918, 4.156, 19.382], [10.33, 4.219, 21.491], [9.914, 7.827, 19.433], [6.322, 2.34, 19.833], [10.283, 7.617, 14.908], [5.148, 1.147, 15.332], [7.796, 8.726, 15.761], [1.695, 4.503, 12.776], [5.358, 6.569, 15.258], [4.817, 4.43, 19.605], [2.031, 9.578, 18.189], [2.846, 0.722, 18.606], [0.824, 3.678, 15.193], [2.408, 9.572, 16.41], [5.938, 9.309, 12.331], [10.486, 0.55, 17.751], [0.239, 7.123, 17.658], [2.758, 6.627, 15.634], [5.343, 9.903, 16.222], [7.056, 7.16, 14.999], [9.807, 6.568, 16.243], [1.311, 6.656, 14.496], [4.164, 2.741, 15.684]]}, "structure_after_r2SCAN": {"cell_angstrom": [10.5, 10.5, 29.0], "elements": "Si Si O O O O Si Si O Si Si Si O O Si O O O O O Si Si Si O Si Si O O Si Si O Si O O O O O Si Si O O O O O O O O O O O Si O Si O O O Si O O O Si O O O O O O O O Si Si O O O O O Hf Hf Hf O O O Hf O O O O O Hf O Hf O Hf O O O O Hf O O Hf O Hf Hf Hf O O Hf Hf O Hf O O O O O Hf O O O O O Hf Hf Hf O Hf O Hf O O O O O O Hf O O O O O Hf O Hf O O Ga O Al O Al Ga O Al O O O O O O Ga Al Ga O", "tags": "11101110100010000010101010011111000100001110011001001010010111100110010111211111121212222121212112221222111211222212111221212112221111222222112111111111111111111111", "positions_angstrom": [[9.572, 0.521, 18.561], [8.161, 0.995, 9.443], [1.949, 5.705, 9.788], [2.651, 1.291, 7.484], [4.505, 0.442, 13.709], [4.724, 4.506, 13.114], [4.352, 9.565, 12.88], [8.625, 1.405, 6.375], [9.388, 3.902, 11.15], [2.862, 2.906, 7.415], [1.826, 6.92, 8.768], [10.411, 3.842, 6.325], [3.634, 8.444, 13.909], [6.499, 3.457, 7.648], [7.624, 4.631, 7.692], [4.256, 3.054, 6.493], [7.015, 5.874, 6.868], [8.949, 10.359, 5.952], [5.817, 6.65, 12.017], [7.37, 8.236, 5.827], [0.136, 0.301, 11.256], [3.783, 0.12, 7.522], [2.964, 4.508, 10.163], [3.461, 9.398, 6.491], [6.784, 7.91, 11.975], [7.291, 8.768, 9.033], [8.755, 1.414, 8.018], [8.501, 2.828, 13.345], [9.833, 3.061, 12.447], [7.888, 3.877, 10.487], [10.578, 1.669, 12.145], [5.424, 5.106, 11.803], [2.096, 7.242, 5.622], [6.136, 8.044, 8.143], [7.091, 1.838, 5.889], [0.342, 3.919, 13.416], [9.135, 4.276, 7.238], [0.604, 6.722, 6.109], [6.324, 7.329, 6.679], [3.176, 3.6, 8.873], [1.58, 2.107, 15.891], [9.689, 2.012, 15.486], [7.559, 2.331, 10.116], [7.843, 4.937, 9.256], [9.776, 2.42, 5.743], [7.456, 8.104, 10.51], [1.756, 8.313, 9.631], [1.421, 3.504, 6.908], [3.222, 7.095, 7.944], [8.36, 0.243, 13.907], [3.409, 7.758, 6.466], [8.639, 8.682, 8.074], [8.36, 1.711, 14.498], [4.869, 7.239, 5.958], [3.441, 9.482, 11.538], [10.0, 7.893, 5.844], [8.78, 8.806, 6.425], [1.517, 0.25, 10.419], [7.026, 10.352, 9.281], [6.807, 4.313, 11.578], [0.405, 0.956, 15.914], [7.047, 1.983, 15.425], [2.314, 3.715, 11.387], [5.224, 0.85, 7.297], [3.758, 9.966, 8.983], [0.388, 10.244, 14.915], [4.45, 5.044, 10.529], [0.204, 5.249, 5.488], [0.657, 6.54, 7.726], [2.634, 9.604, 10.129], [5.748, 2.313, 6.776], [9.377, 0.374, 10.272], [7.954, 7.692, 13.146], [5.462, 1.282, 17.31], [8.217, 2.294, 23.181], [8.701, 3.842, 17.652], [7.197, 2.459, 17.562], [2.263, 5.825, 17.766], [4.998, 7.377, 19.111], [6.406, 5.817, 19.563], [4.157, 2.807, 19.11], [2.967, 5.799, 23.174], [7.696, 5.679, 17.853], [10.658, 2.297, 23.124], [1.567, 3.585, 18.272], [8.219, 5.793, 23.176], [2.96, 9.298, 23.178], [10.612, 7.55, 21.167], [9.363, 7.546, 22.753], [10.438, 9.507, 12.204], [6.776, 9.294, 21.653], [6.138, 4.205, 17.707], [9.364, 0.543, 22.756], [2.121, 6.32, 12.658], [7.889, 4.041, 21.364], [3.905, 5.643, 19.16], [1.331, 8.999, 19.47], [4.11, 0.545, 22.754], [5.362, 0.544, 21.169], [7.892, 0.542, 21.368], [3.194, 2.525, 17.315], [5.363, 7.543, 21.167], [4.11, 7.547, 22.751], [4.113, 4.046, 22.755], [7.27, 9.169, 17.306], [5.914, 9.409, 19.158], [3.362, 7.825, 18.019], [1.527, 5.799, 21.648], [4.205, 8.253, 15.934], [8.297, 7.642, 18.132], [6.777, 5.793, 21.652], [7.89, 7.545, 21.366], [5.362, 4.044, 21.17], [10.614, 0.545, 21.168], [9.732, 1.994, 19.204], [10.659, 5.798, 23.121], [4.373, 4.668, 15.048], [8.523, 6.001, 15.905], [2.522, 4.167, 14.411], [2.64, 7.549, 21.359], [2.642, 0.548, 21.362], [3.517, 4.463, 16.947], [6.776, 2.291, 21.654], [9.555, 9.135, 13.913], [1.524, 9.298, 21.648], [8.214, 0.58, 17.566], [4.956, 0.841, 19.167], [10.654, 9.298, 23.123], [1.527, 2.297, 21.65], [2.965, 2.298, 23.179], [1.165, 5.881, 19.498], [0.654, 5.027, 16.169], [5.94, 7.421, 17.359], [9.294, 9.599, 19.229], [5.401, 9.294, 23.121], [9.364, 4.042, 22.751], [5.407, 2.294, 23.127], [5.409, 5.798, 23.127], [8.212, 9.294, 23.186], [2.641, 4.047, 21.364], [9.187, 5.707, 19.236], [10.28, 3.965, 19.03], [10.613, 4.043, 21.165], [10.152, 7.653, 19.126], [6.647, 2.136, 19.502], [10.76, 7.492, 14.567], [5.313, 0.978, 15.273], [8.21, 8.584, 15.613], [1.994, 4.62, 12.796], [5.696, 6.328, 15.038], [5.105, 4.316, 19.278], [2.19, 9.558, 17.976], [3.083, 0.637, 18.453], [0.988, 3.673, 15.123], [2.79, 9.57, 16.268], [5.875, 9.149, 12.452], [10.834, 0.374, 17.459], [0.538, 7.263, 17.355], [2.998, 6.54, 15.709], [5.714, 9.648, 15.926], [7.35, 7.045, 14.845], [10.25, 6.51, 15.941], [2.113, 7.273, 14.122], [4.4, 2.638, 15.559]]}, "run_times": ["melt and quench of 2 cells with the learned potential PET-MAD, 64 runs (164 atoms): 2,013 to 5,082 s each on 4 vCPUs (AMD EPYC, Intel Xeon).", "r²SCAN relaxation, 128 runs (164 atoms): 107 to 628 s each on 16 vCPUs (AMD EPYC, Intel Xeon).", "HSE06 single point, 4 runs (164 atoms): 346 to 918 s each on 16 vCPUs (AMD EPYC, Intel Xeon)."]}